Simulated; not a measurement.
{"formula": "VMoRuPt", "space_group": "Pmmm", "property": "Mössbauer parameters", "of": {"nucleus": "99Ru"}, "method": {"name": "r²SCAN", "program": "dft", "known_error": "In our tests its isomer shifts missed 11 measured ones by 0.06 mm/s on average, of a range of 1.9."}, "notes": ["The parameters are for atoms at rest. Velocities are for the γ ray of 89.4 keV. The coupling is eQVzz, for the excited level's tabulated quadrupole moment Q of +231 mb (Stone, IAEA, INDC(NDS)-0833, 2021).", "The isomer shift is against Ru metal, from the density at the nucleus by a straight line that is fitted to the measured shifts of 11 sites. Four of those are complex ions, which we calculated in salts of our own choice. We haven't compared this nucleus's calculated couplings with measured ones.", "Spin–orbit coupling is left out, which can move the gradients at and beside Pt. In our tests it moved some heavy elements' by next to nothing, and Bi's in Bi₂Se₃ by over half.", "Where the asymmetry is near 1, the signs and Vzz's axis say little."], "values": {"sites": {"Ru": {"isomer_shift_mm_per_s": -0.02, "quadrupole_coupling_mm_per_s": 0.18, "Vzz_1e21_V_per_m2": 2.3, "asymmetry": 0.82, "Vzz_axis": "along b"}}}, "structure": {"cell": {"a": 3.808, "b": 3.815, "c": 3.928}, "sites": [["V", "1a", 0, 0, 0], ["Mo", "1d", 0.5, 0, 0.5], ["Ru", "1g", 0, 0.5, 0.5], ["Pt", "1f", 0.5, 0.5, 0]], "relaxed_in": "r²SCAN", "starting_structure": "a calculated one from the Alexandria database"}, "ground_state": {"method": "r²SCAN", "program": "dft", "energy_above_hull_meV_per_atom": 61, "magnetic_order": "none"}, "notes_on_the_results": {"notes": ["By Löwdin's projections, Ru's d orbitals hold 7.33 electrons, and dxy + dx²−y² − (dxz + dyz)/2 − dz² is −0.02, with z along the axis of Vzz. These counts move charge from anions to cations, so they compare only between sites with like neighbours, and to about 0.03 electron. A positive imbalance makes Vzz more positive, but uneven p orbitals, which aren't counted, often outweigh it."]}, "run_times": {"this_property": ["r²SCAN single point with electric field gradients, 2 runs (4 atoms): 13 s (6,750 k-points) and 35 s (17,640 k-points) on 16 vCPUs (AMD EPYC).", "r²SCAN single point (4 atoms, 3,718 k-points): 40 s on 4 vCPUs (AMD EPYC).", "Together these used 15 vCPU-minutes."]}}